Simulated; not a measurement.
{"formula": "BaCaPdZn", "space_group": "R3m", "property": "one free layer's structure and bands, and the energy to peel it off the crystal", "method": {"name": "r²SCAN+rVV10", "program": "dft", "known_error": "Layers with moments or a Hubbard U are all but untested against measurement, and in our tests of r²SCAN+rVV10 on others its exfoliation energies lay within the wide scatter of measurements for three crystals and 35% under the one measurement for a fourth, and of gapless layers only graphene has been compared, whose work function it put 0.3 eV too low."}, "notes": ["The layer is polar, so its work functions are for its lower face and then its upper one, by the heights in its structure.", "The layer's values leave out spin–orbit coupling.", "r²SCAN can give a metal moments that the real one lacks, so the layer's may be false, and so may the bands that it has with them.", "The layer was relaxed with about 14 Å of vacuum between its images, keeping its symmetry, and wasn't tested for distortions or unstable vibrations. Its cell is converged to about 0.3% by its stress, with any steps made between relaxations in fixed cells.", "The space group and the ground state are the bulk crystal's, as are the sizes of the errors in the later notes, though their warnings about the method hold for the layer too."], "caution": "Some of these results are doubtful; see the notes after them.", "values": {"exfoliation_energy_meV_per_Å2": 42.4, "exfoliation_energy_meV_per_atom": 178, "exfoliation_energy_from_a_better_stacking_meV_per_Å2": 43.2, "layer_band_gap_eV": 0.0, "layer_states_at_fermi_level_per_eV_per_atom": 0.76, "layer_work_function_eV": [2.79, 2.66], "layer_step_in_vacuum_level_eV": 0.13, "layer_magnetic_order": "ferromagnetic", "layer_net_moment_μB_per_formula_unit": 0.56, "layer_thickness_between_outermost_nuclei_Å": 3.88, "layer_strain_when_freed_percent": 0.4, "layer_spacing_in_the_crystal_Å": 7.7, "shortest_contact_between_layers_Å": 4.5}, "structure": {"free_layer": {"layer_group_in_its_standard_setting": "p3m1", "cell": {"a": 4.426, "b": 4.426, "gamma": 120.0}, "columns": ["element", "x", "y", "height_Å"], "atoms": [["Ba", 0.0, 0.0, -1.939], ["Ca", 0.0, 0.0, 1.939], ["Pd", 0.3333, 0.6667, 0.298], ["Zn", 0.6667, 0.3333, 0.247]], "relaxed_in": "r²SCAN+rVV10"}, "bulk_crystal": {"cell": {"a": 4.408, "c": 23.095}, "sites": [["Ba", "3a", 0, 0, 0], ["Ca", "3a", 0, 0, 0.1725], ["Pd", "3a", 0, 0, 0.4298], ["Zn", "3a", 0, 0, 0.7638]], "relaxed_in": "r²SCAN+rVV10", "starting_structure": "a calculated one from the Alexandria database"}}, "ground_state": {"method": "r²SCAN+rVV10", "program": "dft", "energy_above_hull_meV_per_atom": 53, "magnetic_order": "none"}, "notes_on_the_results": {"notes": ["Those differ slightly, which adds to the error of any difference between the runs, and can by itself fail a check.", "By an estimate from runs of rigid layers, the crystal would gain 0.8 meV/Å² by sliding its layers to another stacking.", "Unlike the crystal, the free layer has moments, from a start with parallel spins, which alone was tried.", "The shortest contact between the crystal's layers is Ba–Ca, which may be partly a chemical bond, unlike those in the van der Waals crystals of our tests."]}, "run_times": {"this_property": ["r²SCAN+rVV10 single point, 4 runs (4 atoms, 1,521 k-points): 39 to 54 s each on 4 vCPUs (AMD EPYC), summing to 3.1 min.", "r²SCAN+rVV10 single point (4 atoms, 1,521 k-points): 27 s on 16 vCPUs (AMD EPYC).", "r²SCAN+rVV10 single point, 5 runs (4 atoms, 169 k-points, cell with vacuum): from 22 s to 5.2 min (spin-polarised) on 4 vCPUs (AMD EPYC), summing to 10 min.", "r²SCAN+rVV10 relaxation in a fixed cell, 5 runs (4 atoms, 169 k-points, spin-polarised, cell with vacuum): from 45 s (3 steps) to 1.8 min (4 steps) on 16 vCPUs (AMD EPYC), summing to 6.9 min.", "r²SCAN+rVV10 single point with band energies, 2 runs (4 atoms, 169 k-points, bands at 111 k-points, spin-polarised, cell with vacuum): 50 s each on 16 vCPUs (AMD EPYC).", "Together these used 3.3 vCPU-hours."]}}